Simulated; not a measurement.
{"step": "Ti(CH3CH(CH3)O)N* → TiN* + CH3CH(CH3)O*", "face": "TiN(100)", "about": "Part of a network of reactions for the thermal atomic layer deposition of TiN on itself. The slab was cut from the crystal at rev-vdW-DF2's lattice (a = 4.230 Å), and is 6.4 Å thick, with its lowest 50% of atoms held and N and Ti outermost. In rev-vdW-DF2 it had the lowest surface energy of 6 endings with the film's own formula, of 6 low-index faces that aren't polar, each in its smallest cell. In rev-vdW-DF2's tests of this slab with Cl, CO and an adatom, a finer k-mesh than the energies' moved an energy of adsorption by up to 0.03 eV (1.4%), a wider cell (where the site was the same) by 0.010 eV (0.5%), and more held layers by 0.12 eV (6.2%), where the percentages are of those energies' mean size. Its low work function can bring the program's warning of density in the vacuum, but 7.5 Å more vacuum moved the energies of NH₃, NH₂ and Br by under 0.001 eV (0.1% of their binding). Vibrations are taken on a rigid slab, so by the reduced mass the stretch of a bond to one of its N, other than H's, can be a quarter or more too low.", "method": "Plane-wave PAW DFT in our DFT code. rev-vdW-DF2 made the structures and vibrations, from starts that learned potentials proposed, and r²SCAN+rVV10, optB88-vdW and RPBE are single points on those structures. optB88-vdW is close kin to rev-vdW-DF2, so their agreement shows little, and RPBE has no dispersion, so it binds large fragments too weakly. A star marks what is adsorbed. Each fragment is alone in its cell on a clean face, where a film that grows is crowded and rough. Energies are electronic, with no zero-point energy unless they say so. The slab is Ti48N48, with its lowest 48 atoms held, in a cell of 1.07 nm² by 25 Å, with a dipole correction. Its k-mesh is 2×2 shifted for structures and 3×3 for energies, which are extrapolated from a Gaussian smearing of 0.2 eV. Each energy had a search for lower electronic states. rev-vdW-DF2's also tested for a magnet, and the other methods have spin only where it found one. Wavenumbers are with the slab held still, so by the reduced mass the stretch of a bond to one of its atoms is too low, by up to about half where that atom is much the lighter. Reactants and products are each at their lowest found, and apart, from runs that aren't among those timed here. Atoms count as bonded within 1.22 times the sum of their covalent radii plus 0.1 Å, and hollows of different stacking aren't told apart.", "search": "The learned potential PET-MAD began 18 scans and 40 guesses with the bonds half made, and refined the lowest, which it also tried at 24 other places. Another learned potential climbed from 32 copies of the lowest tops. DFT tried 3 of the lowest paths, and a lower one may exist. Moves between sites and conformers are taken to be faster than the step. One calculator jumped between all these structures, which is the likely cause of any warning on its trajectory's energy.", "known_errors": ["Against 15 barriers of small molecules on Ru, Rh, Ir and NiAl, derived from measurements (three are those of functionals that match molecular beams, one of them RPBE), the mean absolute error was 0.41 eV (46% of the mean size) in rev-vdW-DF2, 0.50 (55%) in r²SCAN+rVV10, 0.35 (39%) in optB88-vdW and 0.16 (18%) in RPBE. On average rev-vdW-DF2 put the 7 from the gas 0.56 eV (77%) too low, the 5 splittings on the surface 0.29 eV (31%) too low and the 3 recombinations 0.28 eV (22%) too high. In rev-vdW-DF2, 29 differences between them of over 0.2 eV (0.87 on average) were 58% off, and 86% had the right sign. So rev-vdW-DF2 missed our pass mark (0.2 eV and 25%, with differences under 50% off and 85% right in sign). RPBE met it. Trends between faces are barely tested. No measured case had a halogen, a precursor or a large ligand, or was on Mo or a silicide.", "In all 26 whole reactions that were checked against tabulated enthalpies (of metal halides, carbonyls and RuO₄), all four methods put the way from the gaseous precursor to the film too far uphill, by a mean 1.6 to 1.9 eV a molecule (47% to 57% of the mean size). Their spread doesn't show this error, and how it's shared among the steps is unknown.", "A random 162 steps were searched again on PET-MAD alone, about three times as hard and from another seed. In rev-vdW-DF2 its top was over 0.1 eV lower (about 14% of a typical barrier) in 24, and that much higher in 11. Only 10 of the lower ones were converged saddles that lead to the products, and those were at most 0.5 eV lower.", "As a test of the program alone, VASP made r²SCAN+rVV10 single points on the same structures for 1099 steps of smaller fragments without spin. Its barriers differed from our DFT code's by a mean 0.004 eV (0.6% of their mean size), and by at most 0.03."], "outcome": "The top is a saddle that was converged on DFT's forces, with a negative curvature along its mode. DFT relaxations from its two sides gave the structures before and after it. Those could stop at 0.05 eV/Å, so either may be a shelf and no true minimum.", "top_above_the_reactants_eV": {"rev-vdW-DF2": 1.61, "r²SCAN+rVV10": 1.75, "optB88-vdW": 1.61, "RPBE": 1.63, "range": "0.14 eV, 8% of their mean size (0.14 eV without RPBE)"}, "reaction_energy_eV": {"rev-vdW-DF2": 1.17, "r²SCAN+rVV10": 1.3, "optB88-vdW": 1.17, "RPBE": 1.06, "range": "0.24 eV, 20% of their mean size (0.13 eV without RPBE)", "signs": "agree"}, "rates": {"about": "By transition-state theory, at kT/h over the highest in free energy of the top and the two sides, with no tunnelling, diffusion or count of equivalent paths. Where two fragments meet, a constant is per site, and is to be multiplied by both coverages. The adsorbate's atoms vibrate harmonically on a rigid slab, with imaginary modes and those under 50 cm⁻¹ raised to that, which understates the entropy of what is loosely bound.", "°C": [200, 300, 400], "forward": {"rev-vdW-DF2_zero_point_change_to_the_top_eV": -0.03, "rev-vdW-DF2_prefactor_over_the_top_at_300_°C_per_s": "3.8e+12", "log10_rate_constant_per_s": {"rev-vdW-DF2": [-4.2, -1.3, 0.8], "r²SCAN+rVV10": [-5.8, -2.5, -0.3], "optB88-vdW": [-4.3, -1.3, 0.8], "RPBE": [-4.5, -1.5, 0.6], "range": [1.6, 1.2, 1.1], "range_without_RPBE": [1.6, 1.2, 1.1]}}, "backward": {"rev-vdW-DF2_zero_point_change_to_the_top_eV": -0.01, "rev-vdW-DF2_prefactor_over_the_top_at_300_°C_per_s": "1.4e+12", "log10_rate_constant_per_s": {"rev-vdW-DF2": [7.6, 8.4, 9.0], "r²SCAN+rVV10": [7.5, 8.3, 8.9], "optB88-vdW": [7.7, 8.5, 9.0], "RPBE": [6.1, 7.2, 7.9], "range": [1.6, 1.3, 1.1], "range_without_RPBE": [0.2, 0.2, 0.1]}}}, "in_rev-vdW-DF2": {"apart": {"Ti(CH3CH(CH3)O)N*": "Ti to 1 N and 4 Ti; O to 1 Ti; N to 1 Ti", "TiN*": "Ti to 1 N and 4 Ti; N to 1 Ti", "CH3CH(CH3)O*": "O to 1 Ti"}, "along_the_path": {"before": {"eV_against_the_top_on_the_structures_mesh": -1.62, "parting_Ti1–O12_Å": 1.98, "bonded": "Ti to 1 N and 4 Ti; O to 1 Ti; N to 1 Ti"}, "top": {"eV_against_the_top_on_the_structures_mesh": 0.0, "parting_Ti1–O12_Å": 3.53, "bonded": "Ti to 1 N and 4 Ti; O to 2 Ti; N to 1 Ti"}, "after": {"eV_against_the_top_on_the_structures_mesh": -0.48, "parting_Ti1–O12_Å": 4.83, "bonded": "Ti to 1 N and 4 Ti; O to 1 Ti; N to 1 Ti"}}, "at_the_top": {"bonds_to_the_slab_Å": {"Ti1–N(s)": [1.91], "Ti1–Ti(s)": [2.76, 2.94, 3.03, 3.06], "O12–Ti(s)": [2.1, 2.48], "N13–Ti(s)": [1.87]}, "own_bonds_Å": {"C2–C6": 1.53, "C6–C8": 1.53, "C6–O12": 1.41, "Ti1–N13": 1.75}, "bader_charge_e": -0.75, "bader_charges_e": {"Ti1": 1.17, "C2": 0.02, "C6": 0.56, "C8": -0.01, "O12": -1.14, "N13": -1.22}, "work_function_eV": {"clean": 3.17, "with_it": 3.43}, "d_band_centre_of_the_bonded_atoms_when_clean_eV": 0.79, "largest_move_of_a_slab_atom_Å": 0.39, "wavenumbers_cm-1": "38i 56 68 84 96 183 187 192 234 257 311 325 383 449 524 571 785 811 890 909 951 1094 1109 1143 1274 1307 1314 1353 1422 1433 1435 1453 2737 2825 2929 2931 2994 3000 3005", "structure_Å": "Ti1 0.00 0.00 1.94; C2 5.00 -0.43 3.67; H3 4.60 -1.37 4.07; H4 5.35 0.19 4.51; H5 5.88 -0.66 3.04; C6 3.94 0.29 2.85; H7 4.39 1.23 2.44; C8 2.72 0.68 3.69; H9 2.21 -0.23 4.06; H10 2.01 1.28 3.06; H11 2.98 1.31 4.56; O12 3.49 -0.52 1.79; N13 -1.73 -0.25 2.06; Ti(s) -0.42 2.26 -0.09; Ti(s) -2.14 -0.32 0.23; Ti(s) 0.41 -2.07 -0.11; Ti(s) 2.20 0.49 -0.08; N(s) 0.02 0.09 0.03; Ti(s) 4.50 -1.12 0.04"}}, "run_times": ["a search for a fragment's poses with the learned potential PET-MAD (109 atoms): 683 s on 16 vCPUs (AMD EPYC).", "a search for a step's saddles with the learned potential PET-MAD (109 atoms): 2,891 s on 16 vCPUs (AMD EPYC).", "rev-vdW-DF2 search for a saddle and its ends in our DFT code, with the learned potential PET-MAD choosing the steps, 2 runs (109 atoms): 592 to 3,377 s each on 16 vCPUs (AMD EPYC).", "rev-vdW-DF2 relaxation of a slab in our DFT code (96 atoms): 72 s on 16 vCPUs (Intel Xeon).", "rev-vdW-DF2 single point on a slab in our DFT code, with a search for lower electronic states, 3 runs (96 to 109 atoms): 53 to 981 s each on 16 vCPUs (AMD EPYC, Intel Xeon).", "r²SCAN+rVV10 single point on a slab in our DFT code, with a search for lower electronic states, 2 runs (96 to 109 atoms): 141 to 289 s each on 16 vCPUs (AMD EPYC).", "optB88-vdW single point on a slab in our DFT code, with a search for lower electronic states, 2 runs (96 to 109 atoms): 53 to 93 s each on 16 vCPUs (AMD EPYC, Intel Xeon).", "RPBE single point on a slab in our DFT code, with a search for lower electronic states, 2 runs (96 to 109 atoms): 73 to 125 s each on 16 vCPUs (Intel Xeon).", "searches for saddles and their ends with a learned potential, and not DFT (109 atoms): 39 s on one shared H100.", "rev-vdW-DF2 force constants of an adsorbate by finite differences in our DFT code, 3 runs (109 atoms): 368 to 574 s each on 16 vCPUs (AMD EPYC)."]}